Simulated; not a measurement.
{"formula": "NaSmP2S6", "space_group": "P2_1/c", "property": "relaxed structure and ground state", "method": {"name": "LAK", "program": "VASP 6.6.1", "in_general": "The crystal is relaxed with density functional theory in VASP, a plane-wave PAW code, using LAK, a meta-GGA functional, with spin. DFT starts from a learned potential's guess (PET-MAD or PET-OMat) where that lies near the starting structure, and from the starting structure too where the guess goes far. A few collinear magnetic orders are tried wherever a moment survives, and the relaxation keeps the starting symmetry unless such an order lowers it. All this is at 0 K, for perfectly ordered crystals, without zero-point energy, spin–orbit coupling, a Hubbard U or long-range dispersion forces. VASP gives the energies, forces and stresses, and our own optimiser moves the atoms and the cell, with the stress corrected for the finite cutoff.", "caveats": ["Sm's empty 4f level may really lie below the conduction band, and narrow the gap.", "Holding 4f in the core can leave false steps in formation energy against La and Lu, which keep it in the valence. We haven't measured them in LAK. A frozen 4f shell overstates the lanthanides' contraction. In our r²SCAN tests against measured cells, insulators' volumes were typically 2% too large with Pr or Nd and 1 to 2% too small with Dy to Tm, against 0.5% too large with Y, La or Lu.", "Our PAW files hold the 4f electrons of Sm in the core, as those of a trivalent ion, so its 4f moments and levels are left out unless a method treats that shell by name."]}, "notes": ["Sm is calculated as trivalent, with its 4f electrons held in the core, so their moment and levels are left out.", "Holding 4f in the core can leave false steps in formation energy against La and Lu, which keep it in the valence. We haven't measured them in LAK. A frozen 4f shell overstates the lanthanides' contraction. In our r²SCAN tests against measured cells, insulators' volumes were typically 2% too large with Pr or Nd and 1 to 2% too small with Dy to Tm, against 0.5% too large with Y, La or Lu. Sm's empty 4f level may really lie below the conduction band, and narrow the gap."], "values": {"volume_Å3_per_atom": 22.72, "density_g_per_cm3": 3.13, "formation_energy_eV_per_atom": -1.104, "band_gap_eV": 3.28, "least_direct_gap_eV": 3.33, "magnetic_order_without_4f_moments": "none"}, "structure": {"cell": {"a": 11.775, "b": 7.368, "c": 11.229, "beta": 111.13}, "sites": [["Na", "4e", 0.1399, 0.1112, 0.3803], ["Sm", "4e", 0.3497, 0.6117, 0.5929], ["P", "4e", 0.1891, 0.6138, 0.2454], ["P", "4e", 0.3208, 0.1044, 0.7477], ["S", "4e", 0.079, 0.5038, 0.324], ["S", "4e", 0.1224, 0.7014, 0.0635], ["S", "4e", 0.218, 0.2023, 0.1319], ["S", "4e", 0.3006, 0.6895, 0.8535], ["S", "4e", 0.4027, 0.1868, 0.9317], ["S", "4e", 0.4465, 0.516, 0.1863]], "relaxed_in": "LAK", "starting_structure": "a measured one from the Crystallography Open Database", "before_relaxation": {"space_group": "P2_1/c", "cell": {"a": 11.579, "b": 7.299, "c": 11.072, "beta": 111.3}, "sites": [["Na", "4e", 0.1397, 0.109, 0.3791], ["Sm", "4e", 0.3461, 0.6099, 0.5906], ["P", "4e", 0.1927, 0.6145, 0.2493], ["P", "4e", 0.3232, 0.1036, 0.7495], ["S", "4e", 0.0879, 0.5068, 0.3385], ["S", "4e", 0.1191, 0.7004, 0.0651], ["S", "4e", 0.216, 0.2029, 0.1333], ["S", "4e", 0.307, 0.6853, 0.8547], ["S", "4e", 0.407, 0.1877, 0.9356], ["S", "4e", 0.4491, 0.5197, 0.1857]]}}, "measured": ["Measured at an unlisted temperature: a = 11.579 Å, b = 7.299 Å, c = 11.072 Å and β = 111.30° (Goh et al., Journal of Solid State Chemistry 160, 195, 2001; COD 1526110). The relaxed volume is 4.2% larger. In the measured cell, the relaxed fractional coordinates put every atom within 0.16 Å of its measured place."], "notes_on_the_results": {"notes": ["Relaxed NaSmP₂S₆: space group P2_1/c, 40 atoms in the primitive cell, 22.72 Å³ per atom, 3.13 g/cm³", "Neighbours: Na has 8 S at 2.88 to 3.43 Å [1 more S at 4.10 Å]. Sm has 9 S at 2.91 to 3.60 Å. P1 and P2 have 3 S at 1.99 to 2.05 Å and 1 P at 2.23 Å. S1 has 1 P at 1.99 Å, 2 Na at 2.88 and 2.99 Å and 1 Sm at 3.60 Å. S2 and S3 have 1 P at 2.01 Å, 1 Sm at 2.91 to 2.92 Å and 2 Na at 2.97 to 3.43 Å. S4 and S5 have 1 P at 2.03 to 2.04 Å, 2 Sm at 2.93 to 3.23 Å and 1 Na at 3.00 to 3.29 Å. S6 has 1 P at 2.05 Å and 2 Sm at 2.92 and 3.01 Å. The shortest Sm–P distance is 3.60 Å and Na–P 3.61 Å.", "Formation energy: −1.104 eV per atom, from bcc Na (space group Im-3m), rhombohedral Sm (space group R-3m, with weak antiferromagnetic 5d moments in LAK), black P (space group Cmce; measured enthalpies usually start from red P or else from white P, which lies higher) and orthorhombic S₈ (space group Fddd).", "Magnetism: no moments survive from a start with parallel spins. Sm's 4f moment is left out, since its 4f electrons are held in the core.", "Band gap (LAK): 3.28 eV, indirect, from a point near k = (0.33, 0.25, −0.37) to a point near k = (0.03, 0, 0.37). At their nearest, the two edges' k-points lie 0.30 Å⁻¹ apart. The least direct gap is 3.33 eV, at the zone-boundary point k = (0.5, 0, 0). Here k is in the reciprocal axes of the conventional cell."]}, "run_times": {"this_calculation": ["The learned potential PET-OMat, first guess at the structure, which DFT may not use (40 atoms): 16 s on 4 vCPUs (AMD EPYC).", "VASP, LAK single point, 2 runs (40 atoms): 4.5 min (9 k-points, spin-polarised, light settings) and 11 min (24 k-points) on 16 vCPUs.", "The learned potential PET-OMat, finite-difference Hessian to precondition DFT's relaxation (40 atoms): 16 s on 4 vCPUs (AMD EPYC).", "VASP, LAK relaxation (40 atoms, 9 k-points, 5 steps): 20 min on 16 vCPUs (AMD EPYC).", "VASP, LAK single point with band energies (40 atoms, 12 k-points, bands at 113 k-points): 69 min on 16 vCPUs (Intel Xeon).", "Together these used 28 vCPU-hours."]}}